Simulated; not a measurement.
{"formula": "MgPd2Zn5", "space_group": "Pbam", "property": "plasma frequency and Fermi velocity", "method": {"name": "r²SCAN", "program": "The DFT code and BoltzTraP2 26.3.1", "known_error": "In our tests on 28 metals, its plasma frequencies missed the measured ones by 13% in the median and were mostly too high, most of all in the magnets Fe and FeSn, at 1.7 and 2.6 times the measured."}, "notes": ["BoltzTraP2 interpolated the bands from 2736 irreducible k-points. The sums over the Fermi surface are at 300 K, without spin–orbit coupling. The plasma frequency is Drude's, unscreened. All electrons are taken to have one mean free path λ, which isn't calculated. Correlations that make electrons heavier are left out."], "structure": {"cell": {"a": 5.534, "b": 11.026, "c": 3.771}, "sites": [["Mg", "2a", 0, 0, 0], ["Pd", "4h", 0.2443, 0.1269, 0.5], ["Zn", "2c", 0, 0.5, 0], ["Zn", "4g", 0.0028, 0.7455, 0], ["Zn", "4h", 0.2402, 0.3716, 0.5]], "relaxed_in": "r²SCAN", "starting_structure": "a calculated one from the Alexandria database"}, "values": {"plasma_frequency_eV": 7.65, "rms_fermi_velocity_1e5_m_per_s": 10.8, "resistivity_times_mean_free_path_1e-16_ohm_m2": 9.39, "lowest_plasma_frequency_eV": 7.47, "highest_plasma_frequency_eV": 7.77, "resistivity_times_mean_free_path_along_best_axis_1e-16_ohm_m2": 9.1, "resistivity_times_mean_free_path_along_worst_axis_1e-16_ohm_m2": 9.94}, "ground_state": {"method": "r²SCAN", "program": "dft", "energy_above_hull_meV_per_atom": 46, "magnetic_order": "none"}, "notes_on_the_results": {"notes": ["The plasma frequency is 7.77 eV along c, 7.71 along a and 7.47 along b, with a root mean square of 7.65. On their own k-mesh, these sums have 0.28 states per eV and atom at the Fermi level.", "The resistivity times λ is 9.10 × 10⁻¹⁶ Ω m² along c, 9.17 along a and 9.94 along b, with a harmonic mean of 9.39."]}, "run_times": {"this_property": ["r²SCAN single point with band energies, 11 runs (16 atoms, 210 k-points): from 13 s (bands at 70 k-points) to 50 s (bands at 1,053 k-points) on 16 vCPUs, summing to 6.4 min.", "BoltzTraP2, band interpolation and Boltzmann transport, 5 runs (16 atoms, 8 bands): from 16 s (70 irreducible k-points) to 55 s (2,736 irreducible k-points) on 4 vCPUs (Intel Xeon), summing to 2.1 min.", "Together these used 1.9 vCPU-hours."]}}